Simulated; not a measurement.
{"formula": "NbSbO4", "space_group": "Pna2_1", "property": "Seebeck coefficient against doping and temperature", "of": {"carriers": "holes"}, "method": {"name": "Boltzmann equation at a constant relaxation time, on HSE06's bands with spin–orbit coupling, as our own script fitted them to its levels and r²SCAN's", "program": "The DFT code and BoltzTraP2 26.3.1", "known_error": "In our only tests with gaps over 1 eV in r²SCAN, on three oxides and TiCoSb, whose gaps reach 2.2 eV, it fell short of all 14 measured coefficients, typically by a third. Our checks add no k-points between the lines that a note describes, so a value can occasionally be off by several times what they show, above all where many bands cross near an edge, as in a supercell."}, "notes": ["Each mass is that of one parabolic band with as many holes and the same conductivity or Seebeck coefficient.", "The values without an axis are for grains of all orientations side by side.", "While one sign of carrier conducts, the coefficient depends on how the relaxation time changes with energy, and not on its length. The second set of values has scattering in proportion to the density of states, which in doped crystals missed measurements by more, nearly always falling short, and sometimes had the wrong sign.", "The highest power factor is sought among the dopings of 10¹⁷ to 10²¹ per cm³ that give the coefficient the carriers' own sign, and leave the Fermi level within 0.5 eV of the gap.", "Doping only moves the Fermi level in the static crystal's bands, which is crude at 10²¹ per cm³. Phonon drag and polarons are left out, and whether the crystal can be so doped or so heated isn't calculated.", "The remaining notes are on the crystal's structure and ground state.", "The gap in r²SCAN is typically 20 to 30% too narrow, by our tests."], "values": {"net_doping_per_cm3": [1e+18, 1e+19, 1e+20, 1e+21], "seebeck_coefficient_microvolt_per_K": {"300 K": [671, 473, 274, 86], "600 K": [733, 534, 336, 140], "900 K": [766, 567, 369, 170]}, "seebeck_coefficient_with_scattering_by_density_of_states_microvolt_per_K": {"300 K": [661, 462, 264, 72], "600 K": [712, 514, 315, 115], "900 K": [740, 542, 343, 142]}, "seebeck_coefficient_by_axis_microvolt_per_K": {"a": {"300 K": [679, 480, 281, 91], "600 K": [741, 543, 344, 149], "900 K": [776, 577, 379, 180]}, "b": {"300 K": [697, 498, 299, 102], "600 K": [756, 557, 358, 157], "900 K": [781, 583, 384, 180]}, "c": {"300 K": [660, 461, 263, null], "600 K": [719, 520, 322, null], "900 K": [751, 552, 354, null]}}, "conductivity_over_relaxation_time_1e18_per_ohm_m_s": {"300 K": [0.011, 0.11, 1.1, 12], "600 K": [0.011, 0.11, 1.1, 12], "900 K": [0.011, 0.11, 1.1, 11]}, "conductivity_over_relaxation_time_by_axis_1e18_per_ohm_m_s": {"a": {"300 K": [0.01, 0.1, 1.1, 13], "600 K": [0.012, 0.12, 1.2, 13], "900 K": [0.012, 0.12, 1.2, 13]}, "b": {"300 K": [0.0044, 0.044, 0.46, 6.5], "600 K": [0.0058, 0.058, 0.59, 6.8], "900 K": [0.0063, 0.063, 0.63, 6.6]}, "c": {"300 K": [0.017, 0.17, 1.7, null], "600 K": [0.016, 0.16, 1.6, null], "900 K": [0.015, 0.15, 1.5, null]}}, "fermi_level_below_the_valence_band_top_eV": {"300 K": [-0.14, -0.08, -0.02, 0.09], "600 K": [-0.33, -0.21, -0.08, 0.08], "900 K": [-0.53, -0.35, -0.16, 0.05]}, "conductivity_mass_in_electron_masses": {"300 K": [2.7, 2.7, 2.6, 2.3], "600 K": [2.5, 2.5, 2.5, 2.4], "900 K": [2.5, 2.5, 2.5, 2.6]}, "seebeck_mass_in_electron_masses": {"300 K": [4.0, 3.9, 3.8, 3.0], "600 K": [3.2, 3.2, 3.1, 2.8], "900 K": [2.7, 2.7, 2.7, 2.5]}, "highest_power_factor_over_relaxation_time_1e10_W_per_m_K2_s": {"300 K": 11, "600 K": 24, "900 K": 32}, "doping_at_that_power_factor_per_cm3": {"300 K": 4e+20, "600 K": 8e+20, "900 K": 9e+20}, "seebeck_coefficient_at_that_power_factor_microvolt_per_K": {"300 K": 154, "600 K": 162, "900 K": 177}, "gap_of_these_bands_eV": 3.7}, "structure": {"cell": {"a": 5.567, "b": 4.93, "c": 11.915}, "sites": [["Nb", "4a", 0.1066, 0.014, 0], ["Sb", "4a", 0.0405, 0.4521, 0.253], ["O", "4a", 0.0768, 0.7025, 0.4361], ["O", "4a", 0.138, 0.2188, 0.5373], ["O", "4a", 0.1474, 0.8343, 0.8359], ["O", "4a", 0.1729, 0.1667, 0.1462]], "relaxed_in": "r²SCAN", "starting_structure": "a measured one from the Crystallography Open Database"}, "ground_state": {"method": "r²SCAN", "program": "dft", "energy_above_hull_meV_per_atom": 0, "magnetic_order": "none"}, "notes_on_the_results": {"notes": ["The bands are r²SCAN's, corrected by a fit to HSE06's own levels at 38 k-points. Near the edges the fit misses a point that is left out of it by about 2 meV, on average.", "The bands have a gap of 3.70 eV, against a gap of 2.96 eV in r²SCAN with spin–orbit coupling.", "Within 0.3 eV of their top, the valence bands have maxima at Γ (one valley) and at the zone-boundary point k = (0, 0, 0.5) (one valley, in one spin–orbit branch, 0.12 eV lower). Here k is in the reciprocal axes of the conventional cell. Valleys with a barrier of under 15 meV between them count as one. Where the coupling parts the spins, a valley that is named for a point may lie beside it. Where two bands cross, the interpolation can make the crossing look like a valley.", "The sums count the calculated bands' states within 1.2 eV of the band edges, with BoltzTraP2's limit on the Fermi function's argument (fd._FD_XMAX) set to 60. For the second set, our script finds the mean squared velocity at each energy in bins of 0.005 meV, on up to eight randomly shifted k-meshes.", "BoltzTraP2 interpolated the bands from 630 k-points that symmetry leaves distinct, and misses further points near the edges by about 1 meV. The crystal's lattice planes lie up to 11.9 Å apart, so each k-point near a band edge was put on a line of 16 across the zone, at right angles to those planes. As a check, the sums were repeated with lines of half as many, and with a Fourier series that is smoother from one line to the next, each time with other random shifts. That changes the given tables of Seebeck coefficients and conductivities by 5% or less, with a coefficient's size taken as at least 86 μV/K and at most 500. Any that it changes by over 5%, or doesn't give, is null, as is an axis's coefficient wherever its conductivity is. So is any mass or power factor that rests on one, or itself changes by over 10%, or whose best doping isn't settled."]}, "run_times": {"this_property": ["r²SCAN+SOC single point with band energies, 6 runs (24 atoms, 24 k-points): from 23 s (bands at 12 k-points) to 69 s (bands at 52 k-points) on 16 vCPUs (AMD EPYC), summing to 4.8 min.", "Gaussian-process model of a hybrid's correction to the bands, 3 runs: 2 s each on 4 vCPUs (AMD EPYC), summing to 6 s.", "HSE06+SOC single point with band energies, 5 runs (24 atoms, 18 k-points, bands at 6 k-points, light settings): 95 s to 2.1 min each on 32 vCPUs (AMD EPYC), summing to 9.6 min.", "r²SCAN+SOC single point with band energies, 7 runs (24 atoms, 24 k-points): from 2.2 min (bands at 68 k-points) to 3.5 min (bands at 69 k-points) on 16 vCPUs (Intel Xeon), summing to 20 min.", "BoltzTraP2, band interpolation and Boltzmann transport, 3 runs (24 atoms, 28 bands): from 37 s (350 irreducible k-points) to 54 s (630 irreducible k-points) on 4 vCPUs (AMD EPYC), summing to 2.4 min.", "BoltzTraP2, band interpolation and search for valleys (24 atoms, 28 bands, 156 irreducible k-points): 4 s on 4 vCPUs (AMD EPYC).", "Together these used 12 vCPU-hours."]}}